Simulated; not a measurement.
{"formula": "Rb2IrBr2F4", "space_group": "I4/mmm", "property": "Bader charges", "method": {"name": "r²SCAN, with Bader's analysis of the density", "program": "our DFT code", "known_error": "In our tests on over 100 crystals, our DFT code's and VASP's mean charges of an element differed by 0.01 e in the median, and by about 0.3 e at most, in perchlorates, where our DFT code's match a calculation with all the electrons."}, "notes": ["A Bader charge is not an oxidation state: in a salt it's usually smaller, and in an alloy it also counts how the atoms share the space.", "Our own script averages the atoms' charges, and gives any maximum of the density on a bond between two like atoms of a non-metal or metalloid to those atoms.", "The values leave out spin–orbit coupling.", "The remaining notes are on the crystal's structure and ground state.", "With spin–orbit coupling a gap in r²SCAN is usually too narrow, so it needn't be nearer the real one than the gap without.", "The magnetic orders were compared without spin–orbit coupling, which is strong on Ir, and can change which is lowest.", "r²SCAN can choose the wrong magnetic order, or give one to a crystal that really has none."], "caution": "The crystal's structure or ground state is in some doubt; see the notes after the results.", "structure": {"cell": {"a": 6.899, "c": 8.601}, "sites": [["Rb", "4d", 0, 0.5, 0.25], ["Ir", "2a", 0, 0, 0], ["Br", "4e", 0, 0, 0.2888], ["F", "8h", 0.1985, 0.1985, 0]], "relaxed_in": "r²SCAN", "starting_structure": "a calculated one from the Alexandria database"}, "values": {"mean_charges_e": {"Rb": 0.9, "Ir": 1.74, "Br": -0.44, "F": -0.66}, "mean_basin_volumes_Å3": {"Rb": 28.1, "Ir": 13.2, "Br": 34.5, "F": 16.4}}, "ground_state": {"method": "r²SCAN", "program": "our DFT code", "energy_above_hull_meV_per_atom": 30, "magnetic_order": "ferromagnetic", "kind_of_order_is_decided_in_this_method": false}, "notes_on_the_results": {"notes": ["The remaining notes are on the crystal's structure and ground state.", "The magnetic order is undecided, since the lowest states are too close to rank with confidence.", "The gap depends on the order: in r²SCAN and on the same k-points, another state, with opposed spins and no net moment, has a gap that is 0.06 eV wider.", "Without a U, the gap in r²SCAN of a compound with moments on an open d shell can be several times too narrow."]}, "run_times": {"this_property": ["Our DFT code, r²SCAN single point with Bader charges (9 atoms, 192 k-points, spin-polarised): 33 s on 4 vCPUs (Intel Xeon)."]}}